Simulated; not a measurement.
{"formula": "LiNbO3", "space_group": "R3c", "property": "the elastic constants, and the bulk, shear and Young's moduli, in a hybrid", "method": {"name": "small strains in a hybrid, starting from the crystal as relaxed in r²SCAN0", "program": "dft", "run_in": "r²SCAN0", "as_run": ["The DFT code strained the relaxed crystal in r²SCAN0. Its stresses are corrected for a coarse k-mesh by runs of r²SCAN."], "in_general": "The crystal is strained slightly along each independent direction, in the hybrid that relaxed it and its own magnetic order. Each cell's atoms are relaxed on a coarse k-mesh, and r²SCAN's change of stress on a fine one corrects for that, except in a magnetic or correlated insulator, or where a strain nearly closes r²SCAN's gap. The moduli are Hill's means at 0 K. The DFT code relaxes the crystal and each strained cell's atoms, and gives the stresses. Our own scripts combine them and fit the constants."}, "notes": ["The DFT code strained the relaxed crystal in r²SCAN0. Its stresses are corrected for a coarse k-mesh by runs of r²SCAN."], "values": {"bulk_modulus_in_GPa": 124, "shear_modulus_in_GPa": 74, "Young's_modulus_in_GPa": 185}, "structure": {"cell": {"a": 5.106, "c": 13.777}, "sites": [["Li", "6a", 0, 0, 0], ["Nb", "6a", 0, 0, 0.2182], ["O", "18b", 0.0459, 0.3434, 0.2814]], "relaxed_in": "r²SCAN0", "starting_structure": "a measured one from the Crystallography Open Database"}, "notes_on_the_results": {"notes": ["Elastic constants in GPa (atoms relaxed under strains of about 1%, x along a and y in the plane of a and b): C₁₁ = 222, C₁₂ = 63.3, C₁₃ = 72.5, C₃₃ = 260, C₄₄ = 65.4, C₁₄ = 10.6.", "A polycrystal, by Hill's mean: bulk modulus 124 GPa, shear modulus 73.8 GPa, Young's modulus 185 GPa, Poisson's ratio 0.25.", "Held at the hybrid's lattice and not its own, and with its atoms relaxed, r²SCAN gives a bulk modulus of 129 GPa and a shear modulus of 72.2 GPa."]}, "run_times": {"this_calculation": ["r²SCAN relaxation in a fixed cell for the elastic constants (10 atoms, 6×6×6 k-mesh, 6 steps): 23 s on 4 vCPUs (AMD EPYC).", "r²SCAN relaxation in a fixed cell for the elastic constants, 4 runs (10 atoms, 6×6×6 k-mesh): from 31 s (9 steps) to 38 s (10 steps) on 16 vCPUs, summing to 2.4 min.", "r²SCAN0 relaxation in a fixed cell for the elastic constants, 4 runs (10 atoms, 3×3×3 k-mesh): from 37 s (6 steps) to 2.3 min (5 steps) on 16 vCPUs, summing to 4.7 min.", "r²SCAN single point for the elastic constants, 8 runs (10 atoms): from 7 s (3×3×3 k-mesh) to 21 s (6×6×6 k-mesh) on 4 vCPUs (AMD EPYC), summing to 1.8 min.", "Together these used 2.0 vCPU-hours."]}}